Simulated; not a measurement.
{"formula": "LaY3", "space_group": "Cmcm", "property": "relaxed structure and formation energy", "method": {"name": "r²SCAN", "program": "dft", "known_error": "On alloys and other crystals with few anions or none in our tests, it missed measured formation enthalpies by 0.05 eV per atom and volumes by 1.5% on average. Its competing phases and elements may have used any of our builds. Put on one zero, their energies agreed within 0.13 meV per atom in nine of ten, but about one magnetic run in fifty ended in another state."}, "notes": ["A learned potential took the relaxation's first steps, and DFT finished it. No distortion of lower symmetry was looked for, except any that an order of spins or orbitals brings, so the crystal may be unstable against one.", "The hull is built from a list of measured and predicted phases of these elements, in the same method. Most of those were relaxed by a learned potential and then loosely by DFT, which in a few left the potential's cell as it was.", "In our tests the cohesive energies of 22 transition metals missed by 0.4 eV per atom on average, and a compound carries its elements' errors in proportion.", "The states at the Fermi level are averaged over about 0.1 eV.", "A label such as Y1 counts that element's sites, in the structure's order.", "The formation energy is relative to double hcp La and hcp Y (ferromagnetic in r²SCAN, unlike the real metal; the moments lower that metal by about 40 meV per Y atom)."], "caution": "Some of these results are doubtful; see the notes after them.", "structure": {"cell": {"a": 7.385, "b": 12.817, "c": 5.911}, "sites": [["La", "4c", 0, 0.0836, 0.25], ["Y", "4c", 0, 0.584, 0.25], ["Y", "8g", 0.2513, 0.8314, 0.25]], "relaxed_in": "r²SCAN", "before_relaxation": {"source": "a calculated one from the Alexandria database", "space_group": "Cmcm", "cell": {"a": 7.349, "b": 12.704, "c": 5.784}, "sites": [["La", "4c", 0, 0.0836, 0.25], ["Y", "4c", 0, 0.5843, 0.25], ["Y", "8g", 0.2493, 0.8324, 0.25]]}}, "values": {"formation_energy_eV_per_atom": 0.026, "energy_above_hull_meV_per_atom": 26, "cohesive_energy_eV_per_atom": 4.05, "band_gap_eV": 0.0, "states_at_fermi_level_per_eV_per_atom": 1.05, "unenhanced_sommerfeld_coefficient_mJ_per_K2_per_mol_of_atoms": 2.47, "density_g_per_cm3": 4.82, "volume_Å3_per_atom": 34.97, "magnetic_order": "ferromagnetic", "kind_of_order_is_decided_in_this_method": false, "net_moment_μB_per_formula_unit": 2.17, "dimensions_of_bonding": 3, "is_polar": false, "nearest_neighbours_Å": {"Y–Y": 3.62, "La–La": 3.65}, "neighbours": {"La": "2 La at 3.65 Å and 10 Y at 3.66 to 3.73 Å [anticuboctahedron]", "Y1": "10 Y at 3.64 to 3.72 Å and 2 La at 3.69 Å [anticuboctahedron]", "Y2": "8 Y at 3.62 to 3.72 Å and 4 La (2 at 3.66, 1 at 3.67 and 1 at 3.73 Å) [anticuboctahedron]"}, "lowest_mixture_of_other_formulas": [{"formula": "Y", "share_of_atoms": 0.75}, {"formula": "La", "share_of_atoms": 0.25}], "energy_above_that_mixture_meV_per_atom": 26}, "notes_on_the_results": {"notes": ["Another structure of this formula, one built by analogy with a form of LaTb₃, in space group P6_3/mmc, lies 1 meV per atom below the crystal, which counts as a tie, and has nearly the same volume.", "The magnetic order is undecided, since the lowest states are too close to rank with confidence. DFT often gives a metal weak moments that the real one lacks, so this one's may not be real."]}, "run_times": {"relaxation_and_ground_state": ["The learned potential PET-MAD, first guess at the structure, which DFT may not use (8 atoms): 11 s on 4 vCPUs (AMD EPYC).", "r²SCAN single point, 8 runs (8 atoms): from 9 s (120 k-points, light settings) to 2.2 min (120 k-points, spin-polarised, light settings) on 4 vCPUs, summing to 5.8 min.", "r²SCAN single point, 19 runs (spin-polarised): from 11 s to 28 s (both of those: 16 atoms, 64 k-points, light settings) on 16 vCPUs, summing to 5.3 min.", "r²SCAN relaxation, 7 runs (spin-polarised): from 13 s (8 atoms, 175 k-points, 4 steps) to 1.7 min (16 atoms, 180 k-points, 2 steps) on 16 vCPUs, summing to 6.1 min.", "r²SCAN single point, 4 runs (8 atoms, 120 k-points, spin-polarised, light settings): 2.1 to 6.1 min each on 4 vCPUs, summing to 16 min.", "r²SCAN single point with band energies (8 atoms, 360 k-points, bands at 137 k-points, spin-polarised): 20 s on 16 vCPUs (AMD EPYC).", "Together these used 4.6 vCPU-hours."]}}